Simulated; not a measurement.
{"formula": "BaCrO4", "space_group": "Pnma", "property": "relaxed structure and ground state", "method": {"name": "rev-vdW-DF2", "program": "VASP 6.6.1", "in_general": "The crystal is relaxed with density functional theory in VASP, a plane-wave PAW code, using rev-vdW-DF2, a nonlocal van der Waals functional, with spin. DFT starts from a learned potential's guess (PET-MAD or PET-OMat) where that lies near the starting structure, and from the starting structure too where the guess goes far. A few collinear magnetic orders are tried wherever a moment survives, and the relaxation keeps the starting symmetry unless such an order lowers it. All this is at 0 K, for perfectly ordered crystals, without zero-point energy, spin–orbit coupling or a Hubbard U. VASP gives the energies, forces and stresses, and our own optimiser moves the atoms and the cell, with the stress corrected for the finite cutoff."}, "structure": {"cell": {"a": 9.09, "b": 5.525, "c": 7.32}, "sites": [["Ba", "4c", 0.1832, 0.25, 0.1564], ["Cr", "4c", 0.0585, 0.25, 0.6937], ["O", "4c", 0.1856, 0.25, 0.5336], ["O", "4c", 0.3906, 0.25, 0.8887], ["O", "8d", 0.0813, 0.0073, 0.8236]], "relaxed_in": "rev-vdW-DF2", "starting_structure": "a calculated one from the Materials Project", "before_relaxation": {"space_group": "Pnma", "cell": {"a": 9.153, "b": 5.537, "c": 7.364}, "sites": [["Ba", "4c", 0.1839, 0.25, 0.1549], ["Cr", "4c", 0.0573, 0.25, 0.6943], ["O", "4c", 0.1804, 0.25, 0.5324], ["O", "4c", 0.3895, 0.25, 0.8832], ["O", "8d", 0.0817, 0.0083, 0.8226]]}}, "values": {"volume_Å3_per_atom": 15.32, "density_g_per_cm3": 4.58, "formation_energy_eV_per_atom": -2.592, "band_gap_eV": 2.84, "least_direct_gap_eV": 2.86, "magnetic_order": "none"}, "notes_on_the_results": {"notes": ["Relaxed BaCrO₄: space group Pnma, 24 atoms in the primitive cell, 15.32 Å³ per atom, 4.58 g/cm³", "Neighbours: Ba has 12 O at 2.72 to 3.31 Å. Cr has 4 O (2 at 1.64 and 2 at 1.66 Å) [CrO₄ tetrahedron]. O1 has 1 Cr at 1.64 Å and 3 Ba (1 at 2.76 and 2 at 3.14 Å). O2 has 1 Cr at 1.64 Å and 3 Ba (1 at 2.72 and 2 at 3.31 Å). O3 has 1 Cr at 1.66 Å and 3 Ba (1 at 2.80, 1 at 2.85 and 1 at 2.93 Å). The shortest Ba–Cr distance is 3.57 Å.", "Formation energy: −2.592 eV per atom, from bcc Ba (space group Im-3m), antiferromagnetic bcc Cr (space group Im-3m) and O₂ molecules.", "Magnetism: no moments survive from a start with parallel spins.", "Band gap (rev-vdW-DF2): 2.84 eV, indirect, from the zone-boundary point k = (0.5, 0, 0.5) to Γ. The least direct gap is 2.86 eV, at Γ. Here k is in the reciprocal axes of the conventional cell."]}, "run_times": {"this_calculation": ["VASP, rev-vdW-DF2 single point, 2 runs (24 atoms): 1.9 min (60 k-points) and 2.4 min (18 k-points, spin-polarised, light settings) on 32 vCPUs.", "The learned potential PET-OMat, finite-difference Hessian to precondition DFT's relaxation (24 atoms): 11 s on 4 vCPUs (AMD EPYC).", "VASP, rev-vdW-DF2 relaxation (24 atoms, 18 k-points, 5 steps): 4.5 min on 32 vCPUs (AMD EPYC).", "VASP, rev-vdW-DF2 single point with band energies (24 atoms, 24 k-points, bands at 94 k-points): 8.4 min on 32 vCPUs (AMD EPYC).", "Together these used 9.2 vCPU-hours."]}}